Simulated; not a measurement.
{"material": "amorphous B₀.₇Y₀.₃O₁.₅ on 4H-SiC", "family": "amorphous insulators on GaN and silicon carbide", "design": {"channel": "4H-SiC", "host": "B", "guest": "Y", "share": 0.3, "nitrogen": 0}, "what": "one cell of amorphous B₀.₇Y₀.₃O₁.₅", "formula": "Y15B35O75", "method": "Quenched from the melt with the learned potential PET-MAD, which also gave the vibrations, and relaxed with its cell in r²SCAN (our DFT code). The gap with vibrations is from one snapshot, so its difference from the gap at rest is noisy. A gap is at Γ. It passes over one filled level for every 20 anions, and up to as many empty ones that are spread over fewer than ten atoms. The optical permittivity is from r²SCAN in VASP.", "check_against_measurements": {"summary": "Barriers for holes were compared with 18 photoemission values from three groups, mostly of simple oxides on GaN. A change of insulator within one group's values was 0.63 eV off, against 1.03 eV for predicting no change, but among the metal oxides alone it was hardly better than predicting no change. Barriers for electrons failed the same check (1.6 eV off, no better than no change), and oxynitrides, the interface's own dipole and the other properties are unchecked.", "properties": {"barrier for holes": {"bar": "missed, with an error in a change of 0.63 eV, where 0.5 was allowed and predicting no change gives 1.03", "least_change_taken_as_resolved": "0.65 eV"}}, "failed": {"barrier for electrons": "an error in a change of 1.63 eV, against a bar of 0.50 and 1.60 for predicting no change"}}, "known_limit": "Against 12 measured cases on GaN and SiC, ten of this method's conduction edges were within about 0.8 eV, as often high as low. MgO's was about 3 eV too low, and that of an oxide of Al and Ti 1.5 eV too high. So a change in the barrier for electrons between insulators was no better than predicting none.", "caveats": ["By our own rule, a cell is partly crystallised if its cations' strongest Bragg peak is over half a perfect crystal's. Glassy ones have 0.15 to 0.4 of it, and some lie between.", "The hybrid's gaps of these glasses can miss those of real films by about 2 eV either way. Silica's is 9.9 eV against a measured 8.9 (Afanas'ev and Stesmans, 2000), and MgO's barriers on GaN are 2.3 eV for holes and 0.1 for electrons, against a measured 1.2 and 2.8 (Supardan and colleagues, 2019)."], "quench_ps": 14.7, "partly_crystallised": false, "density_g_cm3": 2.994, "optical_permittivity_zz": 2.649, "gap_ev": {"r2scan": 5.273, "hse06": 6.403, "dielectric_dependent_pbe0": 8.414, "dielectric_dependent_pbe0_with_vibrations": 7.9}, "cations": {"B": {"anions_around": 3.029, "median_bond_angstrom": 1.381}, "Y": {"anions_around": 6.867, "median_bond_angstrom": 2.316}}, "largest_force_left_ev_angstrom": 0.038, "structure_from_learned_potential": {"lattice_angstrom": [[11.787, 0.0, 0.0], [0.0, 11.787, 0.0], [0.0, 0.0, 11.787]], "sites_fractional": [["O", 0.9367, 0.0539, 0.4594], ["O", 0.7382, 0.3418, 0.954], ["O", 0.4253, 0.7934, 0.0616], ["O", 0.0466, 0.5706, 0.0618], ["B", 0.1966, 0.1491, 0.2967], ["O", 0.5678, 0.0356, 0.7917], ["B", 0.1289, 0.8773, 0.9569], ["O", 0.3434, 0.471, 0.8337], ["B", 0.8793, 0.0902, 0.7752], ["O", 0.8761, 0.3875, 0.3262], ["O", 0.1196, 0.9355, 0.1764], ["O", 0.976, 0.849, 0.4995], ["B", 0.3957, 0.6386, 0.6132], ["O", 0.8875, 0.9384, 0.3279], ["B", 0.4698, 0.7434, 0.7979], ["O", 0.3599, 0.3789, 0.4634], ["B", 0.7299, 0.4241, 0.6557], ["B", 0.8681, 0.0532, 0.3548], ["B", 0.4686, 0.5304, 0.2875], ["B", 0.1345, 0.6696, 0.3432], ["Y", 0.4894, 0.3573, 0.7687], ["Y", 0.9668, 0.4753, 0.4883], ["Y", 0.3621, 0.0119, 0.8877], ["B", 0.4834, 0.7099, 0.0026], ["O", 0.5291, 0.3624, 0.9553], ["B", 0.2178, 0.9566, 0.6544], ["Y", 0.8312, 0.8231, 0.6377], ["O", 0.3871, 0.8654, 0.241], ["B", 0.7697, 0.4357, 0.3565], ["O", 0.8093, 0.1337, 0.3074], ["O", 0.2167, 0.1341, 0.9417], ["B", 0.4677, 0.8285, 0.1701], ["O", 0.4513, 0.6812, 0.8946], ["O", 0.6684, 0.8776, 0.7018], ["Y", 0.1272, 0.7278, 0.582], ["O", 0.418, 0.4574, 0.2215], ["B", 0.9181, 0.6076, 0.7154], ["B", 0.8114, 0.651, 0.1422], ["O", 0.7814, 0.5193, 0.437], ["O", 0.4582, 0.6922, 0.6965], ["O", 0.0129, 0.0761, 0.0641], ["O", 0.1389, 0.2863, 0.8384], ["B", 0.9131, 0.3523, 0.2159], ["B", 0.6291, 0.2875, 0.9548], ["O", 0.5581, 0.1557, 0.3932], ["O", 0.1237, 0.1365, 0.2067], ["O", 0.8224, 0.6843, 0.0359], ["O", 0.2555, 0.6092, 0.0703], ["O", 0.3287, 0.2136, 0.8002], ["O", 0.5358, 0.7924, 0.4525], ["O", 0.1737, 0.1513, 0.4061], ["B", 0.5862, 0.9218, 0.762], ["Y", 0.0629, 0.1621, 0.5687], ["O", 0.035, 0.8137, 0.7291], ["O", 0.9379, 0.3342, 0.967], ["O", 0.0953, 0.6066, 0.4303], ["O", 0.1852, 0.4359, 0.0102], ["O", 0.4773, 0.5333, 0.4083], ["O", 0.9039, 0.6091, 0.2051], ["Y", 0.6481, 0.6451, 0.3961], ["O", 0.2114, 0.7541, 0.3484], ["Y", 0.6646, 0.2298, 0.2521], ["B", 0.3609, 0.2174, 0.1774], ["Y", 0.1042, 0.2691, 0.0476], ["O", 0.9719, 0.5388, 0.7928], ["Y", 0.9765, 0.3457, 0.7725], ["O", 0.2481, 0.1799, 0.6136], ["O", 0.215, 0.8976, 0.5545], ["B", 0.412, 0.473, 0.4886], ["O", 0.955, 0.6224, 0.6061], ["O", 0.7572, 0.1, 0.7675], ["O", 0.6293, 0.2017, 0.0498], ["O", 0.0979, 0.6522, 0.2315], ["O", 0.8377, 0.6806, 0.7589], ["O", 0.6113, 0.2239, 0.8408], ["O", 0.6342, 0.9742, 0.448], ["Y", 0.3654, 0.1982, 0.4602], ["O", 0.5643, 0.6475, 0.0541], ["B", 0.5233, 0.154, 0.0714], ["B", 0.0858, 0.0377, 0.1508], ["B", 0.6308, 0.8588, 0.4635], ["B", 0.3353, 0.2037, 0.6817], ["O", 0.4788, 0.2054, 0.171], ["O", 0.2406, 0.8979, 0.9698], ["O", 0.6256, 0.437, 0.6694], ["B", 0.5973, 0.6843, 0.1659], ["B", 0.8349, 0.3324, 0.0169], ["O", 0.9116, 0.0956, 0.8962], ["B", 0.0232, 0.9298, 0.7293], ["O", 0.108, 0.0024, 0.6878], ["O", 0.4343, 0.0162, 0.4622], ["B", 0.9902, 0.0391, 0.954], ["O", 0.8245, 0.3267, 0.1387], ["O", 0.7296, 0.7968, 0.4778], ["O", 0.0414, 0.3441, 0.5847], ["B", 0.2213, 0.2108, 0.8583], ["Y", 0.3564, 0.8467, 0.4348], ["O", 0.5793, 0.805, 0.1885], ["B", 0.0127, 0.6079, 0.1678], ["O", 0.0219, 0.35, 0.1951], ["O", 0.4167, 0.5224, 0.5977], ["Y", 0.9546, 0.6835, 0.9153], ["O", 0.3076, 0.9708, 0.7193], ["O", 0.3128, 0.1651, 0.2706], ["Y", 0.377, 0.4433, 0.0435], ["O", 0.9119, 0.9717, 0.731], ["B", 0.9433, 0.932, 0.4324], ["O", 0.5239, 0.6285, 0.253], ["O", 0.0881, 0.7778, 0.9972], ["O", 0.4396, 0.2307, 0.6395], ["B", 0.6523, 0.1196, 0.801], ["O", 0.4721, 0.0707, 0.0204], ["O", 0.0507, 0.9517, 0.9065], ["B", 0.5429, 0.0481, 0.4339], ["B", 0.1657, 0.5411, 0.0476], ["O", 0.6709, 0.4011, 0.3148], ["O", 0.4991, 0.8559, 0.8135], ["O", 0.3025, 0.2785, 0.1034], ["Y", 0.2295, 0.7911, 0.1415], ["O", 0.9374, 0.1747, 0.7107], ["O", 0.2054, 0.6034, 0.7365], ["O", 0.7116, 0.6524, 0.2049], ["O", 0.3211, 0.6944, 0.5482], ["O", 0.8348, 0.4119, 0.6433], ["B", 0.2721, 0.5371, 0.7854]]}, "structure_after_r2scan": {"lattice_angstrom": [[11.575, 0.29, -0.061], [0.29, 11.734, -0.13], [-0.061, -0.13, 11.899]], "sites_fractional": [["O", 0.9537, 0.0408, 0.4379], ["O", 0.7417, 0.3379, 0.9538], ["O", 0.4271, 0.8226, 0.0405], ["O", 0.0355, 0.5715, 0.0908], ["B", 0.2034, 0.1625, 0.2836], ["O", 0.5775, 0.0297, 0.7969], ["B", 0.0961, 0.8731, 0.9615], ["O", 0.3413, 0.4748, 0.8381], ["B", 0.8808, 0.0994, 0.7489], ["O", 0.8877, 0.3772, 0.3292], ["O", 0.0715, 0.9563, 0.1763], ["O", 0.9844, 0.8374, 0.4924], ["B", 0.4075, 0.6357, 0.6157], ["O", 0.8769, 0.9179, 0.3274], ["B", 0.4819, 0.7403, 0.7971], ["O", 0.3462, 0.3794, 0.4711], ["B", 0.7342, 0.4262, 0.6639], ["B", 0.8749, 0.0371, 0.3407], ["B", 0.4562, 0.5268, 0.2999], ["B", 0.1233, 0.6776, 0.3508], ["Y", 0.4867, 0.3535, 0.7706], ["Y", 0.9818, 0.4724, 0.4949], ["Y", 0.3582, 0.9799, 0.9126], ["B", 0.4664, 0.7164, 0.0007], ["O", 0.5307, 0.3656, 0.9576], ["B", 0.2293, 0.9571, 0.6624], ["Y", 0.8478, 0.8138, 0.637], ["O", 0.3574, 0.875, 0.225], ["B", 0.7802, 0.4278, 0.3633], ["O", 0.8211, 0.1213, 0.2885], ["O", 0.2301, 0.1284, 0.9354], ["B", 0.4465, 0.8411, 0.1596], ["O", 0.4484, 0.6833, 0.8913], ["O", 0.681, 0.8714, 0.6993], ["Y", 0.143, 0.7296, 0.5767], ["O", 0.4198, 0.4512, 0.2275], ["B", 0.9408, 0.6045, 0.7226], ["B", 0.7794, 0.6319, 0.1495], ["O", 0.791, 0.5119, 0.4444], ["O", 0.4754, 0.6874, 0.696], ["O", 0.0112, 0.1087, 0.0467], ["O", 0.1453, 0.2837, 0.8406], ["B", 0.9224, 0.3515, 0.2158], ["B", 0.6323, 0.2853, 0.9548], ["O", 0.5705, 0.1493, 0.3864], ["O", 0.1408, 0.1444, 0.1867], ["O", 0.7869, 0.6495, 0.0408], ["O", 0.2413, 0.6246, 0.1032], ["O", 0.3364, 0.2112, 0.7915], ["O", 0.5424, 0.7921, 0.4536], ["O", 0.178, 0.152, 0.3908], ["B", 0.5994, 0.9161, 0.7641], ["Y", 0.0734, 0.1546, 0.5542], ["O", 0.0497, 0.8234, 0.7135], ["O", 0.9421, 0.3557, 0.9687], ["O", 0.104, 0.5999, 0.4288], ["O", 0.1869, 0.4586, 0.0106], ["O", 0.4755, 0.5199, 0.418], ["O", 0.8774, 0.6077, 0.2179], ["Y", 0.6444, 0.6316, 0.4034], ["O", 0.201, 0.7602, 0.3592], ["Y", 0.6729, 0.2285, 0.2478], ["B", 0.3682, 0.2363, 0.172], ["Y", 0.1177, 0.2851, 0.0396], ["O", 0.9897, 0.5274, 0.7956], ["Y", 0.9766, 0.3319, 0.7727], ["O", 0.2635, 0.158, 0.6058], ["O", 0.2299, 0.9054, 0.558], ["B", 0.4073, 0.4666, 0.497], ["O", 0.974, 0.6214, 0.6141], ["O", 0.7572, 0.1055, 0.7494], ["O", 0.636, 0.198, 0.0455], ["O", 0.0592, 0.6847, 0.2505], ["O", 0.8571, 0.681, 0.7675], ["O", 0.612, 0.2217, 0.8424], ["O", 0.6487, 0.9655, 0.4484], ["Y", 0.3735, 0.1974, 0.4551], ["O", 0.5134, 0.6366, 0.0722], ["B", 0.5285, 0.1551, 0.0674], ["B", 0.0716, 0.0602, 0.1396], ["B", 0.6419, 0.8504, 0.466], ["B", 0.3474, 0.193, 0.6758], ["O", 0.4868, 0.2117, 0.1676], ["O", 0.2092, 0.8901, 0.985], ["O", 0.6279, 0.4316, 0.6804], ["B", 0.5599, 0.6778, 0.1817], ["B", 0.8396, 0.3394, 0.0181], ["O", 0.9255, 0.1282, 0.8668], ["B", 0.0309, 0.9378, 0.7147], ["O", 0.1168, 0.0119, 0.6907], ["O", 0.4438, 0.0128, 0.4439], ["B", 0.9855, 0.0621, 0.9402], ["O", 0.8312, 0.3296, 0.1385], ["O", 0.7382, 0.7783, 0.4829], ["O", 0.0542, 0.3366, 0.5851], ["B", 0.2328, 0.2044, 0.8535], ["Y", 0.3611, 0.8468, 0.4286], ["O", 0.5529, 0.8006, 0.1936], ["B", 0.9889, 0.6177, 0.1882], ["O", 0.0323, 0.3533, 0.1931], ["O", 0.4181, 0.5162, 0.6057], ["Y", 0.9328, 0.6501, 0.9359], ["O", 0.3125, 0.9529, 0.7392], ["O", 0.3166, 0.1968, 0.2666], ["Y", 0.3845, 0.4613, 0.0464], ["O", 0.9169, 0.9787, 0.7152], ["B", 0.9465, 0.9176, 0.4236], ["O", 0.492, 0.635, 0.2742], ["O", 0.0521, 0.7745, 0.9969], ["O", 0.4496, 0.2264, 0.6342], ["B", 0.6544, 0.1173, 0.7965], ["O", 0.4741, 0.0718, 0.0208], ["O", 0.022, 0.9536, 0.9118], ["B", 0.5561, 0.0417, 0.4249], ["B", 0.1588, 0.5538, 0.0693], ["O", 0.6781, 0.3982, 0.3225], ["O", 0.5191, 0.8476, 0.8183], ["O", 0.3116, 0.2928, 0.0917], ["Y", 0.1872, 0.806, 0.1579], ["O", 0.9306, 0.1779, 0.6768], ["O", 0.2156, 0.6164, 0.7297], ["O", 0.6784, 0.6355, 0.211], ["O", 0.3383, 0.6952, 0.545], ["O", 0.8416, 0.4224, 0.6505], ["B", 0.2741, 0.5444, 0.7844]]}, "run_times": ["r²SCAN and HSE06 on the channel's crystal in our DFT code (8 atoms): 8 s on 16 vCPUs (Intel Xeon).", "melt, quench and vibrations of the glass with PET-MAD, 6 runs (125 atoms): 1,434 to 1,742 s each on 4 vCPUs (Intel Xeon).", "r²SCAN relaxation of the glass in our DFT code, 6 runs (125 atoms): 213 to 490 s each on 16 vCPUs (AMD EPYC, Intel Xeon).", "levels of the glass in our DFT code, once with HSE06 and twice with dielectric-dependent PBE0, 6 runs (125 atoms): 249 to 910 s each on 16 vCPUs (AMD EPYC, Intel Xeon).", "melt and quench of the insulator on the channel with PET-MAD, 10 runs (290 atoms): 879 to 3,133 s each on 16 vCPUs (AMD EPYC, Intel Xeon).", "r²SCAN relaxation of the stack in our DFT code, 10 runs (386 atoms): 173 to 389 s each on 16 vCPUs (AMD EPYC, Intel Xeon)."]}